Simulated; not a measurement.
{"material": "ZrPt₃ on 4H-SiC(0001)", "family": "contacts to silicon carbide", "design": {"semiconductor": "4H-SiC", "face": "(0001)", "contact": "ZrPt3"}, "name": "ZrPt₃ on 4H-SiC(0001)", "semiconductor": "4H-SiC", "semiconductor_face": "(0001)", "contact": "ZrPt3", "contact_structure": "relaxed from COD 1522858", "contact_space_group": "Pm-3m", "spin": "none, so any magnetic order is left out", "terminating_element": null, "segregated_element": null, "method": "Periodic cells of alternating semiconductor and contact, each with two interfaces and its own orientation of the contact, which takes the strain. The learned potential PET-MAD chose each cell's endings and arrangement. Our DFT code then relaxed all but the semiconductor's middle in r²SCAN (PAW, 480 eV). A barrier joins r²SCAN's Fermi level to the bulk's HSE06 band edges through the electrostatic potential in that middle, with spin–orbit coupling in the valence edge. It is the named face's, and the interface energy is the mean of that face's and the opposite one's. The interface energy is against the bulk semiconductor and the strained contact, whose strain energy is the learned potential's, at the chemical potentials given, which are in the middle of any range that is left free, and against the pure element for any added atoms. That with no reservoir has each cell at the potentials that favour it least, of those that the two crystals allow. A relaxation has settled once its forces are under 0.12 eV/Å and the next step promises under 0.03 eV, or once they are under 0.35 eV/Å and two steps have gained under 0.03 eV.", "check_against_measurements": {"summary": "This method failed its comparison with measurements on such contacts. Against 8 published barriers of cleanly laid or reacted contacts on bare 6H-SiC, it was 0.39 eV off (root mean square), and 0.18 eV too high on average. Seven more, on oxygen-covered 3C-SiC, were 0.71 eV too low. Over all 15, the difference between two contacts was 0.51 eV off, which is worse than the 0.41 eV of predicting none, and had the right sign in only 12 of 23 pairs that differ by 0.2 eV or more. Most compounds, and interface energies, are unchecked. The calculated gaps are 0.11 to 0.14 eV under the measured ones in Hara's thesis (Kyoto University). So these values are this method's, and aren't known to be a real contact's.", "properties": {}}, "notes": ["on this polar face the barrier is rough, as the potential's slope in the semiconductor's middle is followed in a straight line to the face", "every interface is clean and at 0 K; the search lets the outer 3 to 4 Å of each crystal mix, which for a reactive metal can take up most or all of the contact, as that may be only 11 Å thick", "the search is short and can miss the lowest arrangement, and the barriers have no image lowering or band bending", "the k-mesh is shifted to leave out the zone's centre, so states at a band's very edge aren't sampled; a negative barrier means that the Fermi level lies in the band, and its size is rough", "VASP supplied the band edges' small steps from the k-mesh to the true extrema, and the spin–orbit shift", "the search could add or remove outer atoms, so the element that meets the contact needn't be the one that usually ends this face"], "electron_barrier_eV": 1.93, "hole_barrier_eV": 1.21, "hse06_band_gap_eV": 3.14, "interface_energy_J_per_m2": 1.23, "interface_energy_with_no_reservoir_J_per_m2": 2.16, "values_are": "means over the cells", "cells_without_a_result": 0, "barrier_standard_error_eV": 0.22, "barrier_standard_error_is": "from these cells' scatter", "chemical_potentials_against_the_elements_eV": {"Si": -0.36, "C": -0.36, "Zr": -2.22, "Pt": -0.74}, "cells": [{"contact_face": "(100)", "contact_strains_percent": [-2.7, -6.3], "area_angstrom2": 73.7, "formula": "C81Pt52Si92Zr15", "electron_barrier_eV": 1.71, "hole_barrier_eV": 1.43, "interface_energy_J_per_m2": 1.02, "rough_electron_barrier_at_the_opposite_face_eV": 1.07, "k_mesh": [6, 2, 1], "largest_force_eV_per_angstrom": 0.104, "relaxation_settled": true, "thickest_mixed_layer_angstrom": 0.3, "contact_atoms": 67, "contact_atoms_over_3.6_angstrom_from_the_semiconductors": 43, "structure_from_the_learned_potential": {"lattice_angstrom": [[0.0, 5.327, 0.0], [-13.841, -2.664, 0.0], [2.03, 0.744, 39.504]], "species": ["Zr", "Zr", "Zr", "Pt", "Pt", "Zr", "Zr", "Pt", "Pt", "Pt", "Pt", "Pt", "Pt", "Pt", "Pt", "Pt", "Pt", "Pt", "Si", "Si", "Si", "Si", "Si", "Si", "Si", "Si", "Si", "C", "C", "C", "C", "C", "C", "C", "C", "C", "Si", "Si", "Si", "Si", "Si", "Si", "Si", "Si", "Si", "C", "C", "C", "C", "C", "C", "C", "C", "C", "Si", "Si", "Si", "Si", "Si", "Si", "Si", "Si", "Si", "C", "C", "C", "C", "C", "C", "C", "C", "C", "Si", "Si", "Si", "Si", "Si", "Si", "Si", "Si", "Si", "C", "C", "C", "C", "C", "C", "C", "C", "C", "Si", "Si", "Si", "Si", "Si", "Si", "Si", "Si", "Si", "C", "C", "C", "C", "C", "C", "C", "C", "C", "Si", "Si", "Si", "Si", "Si", "Si", "Si", "Si", "Si", "C", "C", "C", "C", "C", "C", "C", "C", "C", "Si", "Si", "Si", "Si", "Si", "Si", "Si", "Si", "Si", "C", "C", "C", "C", "C", "C", "C", "C", "C", "Si", "Si", "Si", "Si", "Si", "Si", "Si", "Si", "Si", "C", "C", "C", "C", "C", "C", "C", "C", "C", "Si", "Si", "Si", "Si", "Si", "Si", "Si", "Si", "Si", "C", "C", "C", "C", "C", "C", "C", "C", "C", "Si", "Si", "Si", "Si", "Si", "Si", "Si", "Si", "Si", "Pt", "Pt", "Pt", "Pt", "Pt", "Pt", "Pt", "Pt", "Pt", "Si", "Si", "Pt", "Zr", "Zr", "Pt", "Pt", "Zr", "Pt", "Pt", "Zr", "Zr", "Pt", "Pt", "Pt", "Pt", "Pt", "Pt", "Pt", "Pt", "Pt", "Pt", "Pt", "Pt", "Pt", "Pt", "Pt", "Zr", "Zr", "Zr", "Zr", "Zr", "Pt", "Pt", "Pt", "Pt", "Pt", "Pt", "Pt", "Pt", "Pt", "Pt"], "cartesian_positions_angstrom": [[-8.788, 2.308, -16.137], [-3.527, 2.303, -16.123], [-6.174, -0.23, -15.969], [-0.666, 2.34, -16.198], [-11.649, 2.342, -16.208], [-0.574, 4.99, -15.956], [-11.747, -0.335, -15.954], [-8.979, -0.333, -16.093], [-3.358, -0.338, -16.078], [-6.16, 2.538, -15.155], [-1.756, 1.317, -13.853], [-10.548, 1.314, -13.865], [-12.564, -2.026, -13.754], [-13.587, 0.64, -13.751], [-8.671, 3.55, -13.679], [-3.631, 3.549, -13.669], [-7.737, 0.784, -13.645], [-4.574, 0.778, -13.647], [-0.37, 5.176, -12.322], [-11.935, -0.154, -12.328], [-1.646, 3.055, -12.292], [-10.659, 3.052, -12.303], [-6.154, -0.31, -12.281], [-9.462, -0.06, -12.238], [-2.845, -0.056, -12.236], [-7.303, 2.599, -12.141], [-5.001, 2.595, -12.139], [-0.027, 0.002, -10.448], [-12.279, 0.0, -10.452], [-1.562, 2.686, -10.43], [-10.745, 2.685, -10.436], [-6.154, -0.027, -10.395], [-9.228, 0.006, -10.373], [-3.078, 0.007, -10.371], [-7.683, 2.639, -10.319], [-4.624, 2.639, -10.317], [-13.843, -0.877, -9.845], [-12.302, 1.786, -9.848], [-9.234, 1.778, -9.761], [-3.072, 1.778, -9.758], [-4.613, 4.431, -9.748], [-7.694, -0.897, -9.748], [-1.54, 4.447, -9.74], [-10.765, -0.882, -9.743], [-6.153, 1.74, -9.701], [-13.841, -0.886, -7.934], [-12.305, 1.778, -7.935], [-9.236, 1.775, -7.876], [-3.07, 1.776, -7.874], [-4.613, 4.438, -7.866], [-7.694, -0.89, -7.866], [-1.536, 4.44, -7.869], [-10.769, -0.888, -7.871], [-6.153, 1.757, -7.835], [-13.834, 0.884, -7.267], [-12.312, -1.779, -7.267], [-10.776, 0.892, -7.251], [-1.529, 0.892, -7.25], [-6.153, 3.547, -7.229], [-3.072, 3.55, -7.232], [-9.233, -1.778, -7.233], [-7.7, 0.882, -7.223], [-4.605, 0.883, -7.223], [-1.532, 0.89, -5.356], [-12.307, -1.779, -5.367], [-13.836, 0.885, -5.367], [-9.229, -1.777, -5.346], [-10.771, 0.889, -5.357], [-6.152, 3.552, -5.343], [-7.694, 0.887, -5.339], [-3.073, 3.551, -5.346], [-4.608, 0.886, -5.339], [-13.838, -0.888, -4.726], [-10.77, -0.888, -4.727], [-12.306, 1.776, -4.726], [-7.692, -0.89, -4.717], [-9.233, 1.774, -4.72], [-4.611, 4.438, -4.717], [-6.151, 1.774, -4.719], [-1.532, 4.439, -4.727], [-3.07, 1.775, -4.72], [-13.841, -0.888, -2.836], [-10.765, -0.888, -2.836], [-12.303, 1.776, -2.836], [-7.69, -0.888, -2.836], [-9.227, 1.776, -2.836], [-4.614, 4.44, -2.836], [-6.152, 1.776, -2.836], [-1.538, 4.44, -2.836], [-3.076, 1.776, -2.836], [-12.303, 0.0, -2.205], [-9.227, 0.0, -2.205], [-10.765, 2.664, -2.205], [-6.152, 0.0, -2.205], [-7.69, 2.664, -2.205], [-3.076, 0.0, -2.205], [-4.614, 2.664, -2.205], [0.0, 0.0, -2.205], [-1.538, 2.664, -2.205], [-12.303, 0.0, -0.312], [-9.227, 0.0, -0.312], [-10.765, 2.664, -0.312], [-6.152, 0.0, -0.312], [-7.69, 2.664, -0.312], [-3.076, 0.0, -0.312], [-4.614, 2.664, -0.312], [0.0, 0.0, -0.312], [-1.538, 2.664, -0.312], [-13.841, -0.888, 0.312], [-10.765, -0.888, 0.312], [-12.303, 1.776, 0.312], [-7.69, -0.888, 0.312], [-9.227, 1.776, 0.312], [-4.614, 4.44, 0.312], [-6.152, 1.776, 0.312], [-1.538, 4.44, 0.312], [-3.076, 1.776, 0.312], [-13.841, -0.888, 2.199], [-10.765, -0.888, 2.199], [-12.303, 1.776, 2.199], [-7.69, -0.888, 2.199], [-9.227, 1.776, 2.199], [-4.614, 4.44, 2.199], [-6.152, 1.776, 2.199], [-1.538, 4.44, 2.199], [-3.076, 1.776, 2.199], [-1.538, 0.888, 2.83], [-12.303, -1.776, 2.83], [-13.841, 0.888, 2.83], [-9.227, -1.776, 2.83], [-10.765, 0.888, 2.83], [-6.152, 3.552, 2.83], [-7.69, 0.888, 2.83], [-3.076, 3.552, 2.83], [-4.614, 0.888, 2.83], [-1.539, 0.89, 4.724], [-12.3, -1.773, 4.724], [-13.84, 0.894, 4.725], [-9.226, -1.776, 4.727], [-10.761, 0.889, 4.728], [-6.153, 3.553, 4.727], [-7.689, 0.89, 4.727], [-3.079, 3.552, 4.728], [-4.614, 0.888, 4.726], [-13.841, -0.884, 5.341], [-10.763, -0.888, 5.352], [-12.298, 1.779, 5.35], [-7.691, -0.886, 5.351], [-9.225, 1.777, 5.357], [-4.617, 4.44, 5.355], [-6.15, 1.777, 5.351], [-1.541, 4.441, 5.35], [-3.077, 1.775, 5.352], [-13.84, -0.882, 7.221], [-1.545, 4.439, 7.239], [-3.076, 1.772, 7.242], [-7.694, -0.884, 7.24], [-6.146, 1.779, 7.24], [-10.763, -0.89, 7.242], [-12.292, 1.78, 7.24], [-4.624, 4.439, 7.249], [-9.216, 1.777, 7.252], [-13.841, 2.672, 7.846], [-12.304, -0.002, 7.862], [-1.536, 2.658, 7.864], [-3.086, -0.003, 7.878], [-7.673, 2.672, 7.874], [-6.166, 0.008, 7.874], [-9.23, -0.002, 7.879], [-4.609, 2.66, 7.88], [-10.751, 2.666, 7.885], [-0.001, 0.017, 9.72], [-12.313, -0.002, 9.75], [-1.536, 2.648, 9.757], [-7.649, 2.678, 9.768], [-9.243, -0.006, 9.781], [-3.103, -0.017, 9.784], [-6.196, 0.016, 9.773], [-4.596, 2.656, 9.782], [-10.733, 2.668, 9.802], [-12.315, 1.789, 10.36], [-1.526, 4.423, 10.366], [-4.674, -0.891, 10.39], [-9.155, 1.763, 10.396], [-3.057, 1.758, 10.436], [-13.842, -0.89, 10.428], [-10.788, -0.871, 10.444], [-7.716, -0.89, 10.471], [-6.125, 1.777, 10.471], [-5.608, -0.71, 12.644], [-12.474, 1.49, 12.666], [-8.21, 1.511, 12.648], [-1.325, 4.675, 12.68], [-2.742, 1.615, 12.816], [-8.332, -1.107, 12.804], [-11.09, -0.784, 12.827], [-13.836, -0.905, 12.814], [-5.502, 1.914, 12.818], [-10.324, 2.377, 12.883], [-3.481, 3.789, 12.886], [-6.91, 0.403, 14.979], [-12.514, -2.34, 14.945], [-1.309, 3.158, 14.949], [-9.737, 3.113, 15.137], [-4.081, 3.029, 15.132], [-6.913, 3.069, 14.89], [-12.43, 0.311, 15.169], [-1.393, 0.51, 15.178], [-4.162, 0.36, 14.96], [-9.657, 0.456, 14.958], [-13.831, 1.74, 17.14], [-11.059, -0.926, 17.194], [-5.531, -0.947, 17.085], [-2.767, 1.742, 17.204], [-8.286, 1.761, 17.075], [-2.754, 4.403, 17.145], [-13.831, -0.92, 17.208], [-8.28, -0.898, 17.089], [-5.536, 1.715, 17.094], [-11.066, 1.738, 17.14], [-1.377, 0.396, 19.245], [-12.445, 0.421, 19.258], [-6.908, 0.415, 19.173], [-4.153, 3.069, 19.266], [-9.661, 3.07, 19.222], [-1.379, 3.069, 19.273], [-12.442, -2.248, 19.253], [-6.906, 3.08, 19.236], [-4.148, 0.396, 19.19], [-9.669, 0.409, 19.218], [-13.854, 1.748, 21.336], [-11.048, -0.926, 21.331], [-5.501, -0.926, 21.356], [-2.791, 1.715, 21.346], [-8.271, 1.739, 21.299], [-2.805, 4.394, 21.396], [-13.839, -0.928, 21.33], [-8.262, -0.91, 21.305], [-5.499, 1.719, 21.324], [-11.051, 1.737, 21.332]]}, "structure_relaxed_in_r2scan": {"lattice_angstrom": [[0.0, 5.327, 0.0], [-13.841, -2.664, 0.0], [2.036, 0.809, 39.497]], "species": ["Zr", "Zr", "Zr", "Pt", "Pt", "Zr", "Zr", "Pt", "Pt", "Pt", "Pt", "Pt", "Pt", "Pt", "Pt", "Pt", "Pt", "Pt", "Si", "Si", "Si", "Si", "Si", "Si", "Si", "Si", "Si", "C", "C", "C", "C", "C", "C", "C", "C", "C", "Si", "Si", "Si", "Si", "Si", "Si", "Si", "Si", "Si", "C", "C", "C", "C", "C", "C", "C", "C", "C", "Si", "Si", "Si", "Si", "Si", "Si", "Si", "Si", "Si", "C", "C", "C", "C", "C", "C", "C", "C", "C", "Si", "Si", "Si", "Si", "Si", "Si", "Si", "Si", "Si", "C", "C", "C", "C", "C", "C", "C", "C", "C", "Si", "Si", "Si", "Si", "Si", "Si", "Si", "Si", "Si", "C", "C", "C", "C", "C", "C", "C", "C", "C", "Si", "Si", "Si", "Si", "Si", "Si", "Si", "Si", "Si", "C", "C", "C", "C", "C", "C", "C", "C", "C", "Si", "Si", "Si", "Si", "Si", "Si", "Si", "Si", "Si", "C", "C", "C", "C", "C", "C", "C", "C", "C", "Si", "Si", "Si", "Si", "Si", "Si", "Si", "Si", "Si", "C", "C", "C", "C", "C", "C", "C", "C", "C", "Si", "Si", "Si", "Si", "Si", "Si", "Si", "Si", "Si", "C", "C", "C", "C", "C", "C", "C", "C", "C", "Si", "Si", "Si", "Si", "Si", "Si", "Si", "Si", "Si", "Pt", "Pt", "Pt", "Pt", "Pt", "Pt", "Pt", "Pt", "Pt", "Si", "Si", "Pt", "Zr", "Zr", "Pt", "Pt", "Zr", "Pt", "Pt", "Zr", "Zr", "Pt", "Pt", "Pt", "Pt", "Pt", "Pt", "Pt", "Pt", "Pt", "Pt", "Pt", "Pt", "Pt", "Pt", "Pt", "Zr", "Zr", "Zr", "Zr", "Zr", "Pt", "Pt", "Pt", "Pt", "Pt", "Pt", "Pt", "Pt", "Pt", "Pt"], "cartesian_positions_angstrom": [[-8.995, 2.283, -16.067], [-3.334, 2.274, -16.059], [-6.165, -0.606, -15.733], [-0.597, 2.265, -16.177], [-11.719, 2.272, -16.184], [-0.62, 4.913, -15.915], [-11.701, -0.407, -15.92], [-8.96, -0.378, -16.075], [-3.368, -0.388, -16.071], [-6.167, 2.091, -15.94], [-1.738, 1.303, -13.79], [-10.567, 1.3, -13.8], [-12.58, -2.023, -13.713], [-13.574, 0.64, -13.709], [-8.604, 3.586, -13.678], [-3.685, 3.578, -13.668], [-7.796, 0.85, -13.732], [-4.51, 0.836, -13.726], [-0.389, 5.157, -12.304], [-11.916, -0.171, -12.309], [-1.651, 3.073, -12.279], [-10.655, 3.072, -12.289], [-6.159, -0.078, -12.309], [-9.471, -0.074, -12.233], [-2.833, -0.071, -12.224], [-7.295, 2.582, -12.135], [-4.999, 2.572, -12.133], [-0.032, 0.004, -10.436], [-12.272, 0.004, -10.438], [-1.565, 2.691, -10.416], [-10.739, 2.691, -10.421], [-6.153, -0.007, -10.398], [-9.218, 0.014, -10.372], [-3.086, 0.015, -10.366], [-7.675, 2.648, -10.316], [-4.628, 2.646, -10.314], [-13.843, -0.873, -9.843], [-12.3, 1.791, -9.844], [-9.228, 1.784, -9.761], [-3.076, 1.784, -9.756], [-4.616, 4.44, -9.752], [-7.689, -0.887, -9.753], [-1.545, 4.452, -9.733], [-10.759, -0.875, -9.737], [-6.153, 1.755, -9.684], [-13.84, -0.88, -7.925], [-12.303, 1.784, -7.926], [-9.232, 1.781, -7.872], [-3.07, 1.781, -7.869], [-4.615, 4.445, -7.866], [-7.689, -0.882, -7.867], [-1.538, 4.445, -7.862], [-10.764, -0.882, -7.864], [-6.152, 1.765, -7.825], [-13.833, 0.89, -7.265], [-12.31, -1.774, -7.266], [-10.773, 0.898, -7.25], [-1.529, 0.899, -7.248], [-6.152, 3.555, -7.228], [-3.074, 3.555, -7.234], [-9.229, -1.774, -7.235], [-7.7, 0.888, -7.222], [-4.604, 0.889, -7.222], [-1.532, 0.893, -5.354], [-12.307, -1.777, -5.364], [-13.837, 0.887, -5.364], [-9.228, -1.774, -5.346], [-10.77, 0.893, -5.355], [-6.152, 3.556, -5.342], [-7.695, 0.889, -5.338], [-3.076, 3.554, -5.346], [-4.609, 0.889, -5.338], [-13.838, -0.886, -4.726], [-10.77, -0.886, -4.728], [-12.306, 1.778, -4.726], [-7.692, -0.887, -4.716], [-9.233, 1.778, -4.72], [-4.612, 4.441, -4.716], [-6.152, 1.777, -4.718], [-1.533, 4.442, -4.727], [-3.071, 1.778, -4.719], [-13.841, -0.888, -2.836], [-10.765, -0.888, -2.836], [-12.303, 1.776, -2.836], [-7.69, -0.888, -2.836], [-9.227, 1.776, -2.836], [-4.614, 4.44, -2.836], [-6.152, 1.776, -2.836], [-1.538, 4.44, -2.836], [-3.076, 1.776, -2.836], [-12.303, 0.0, -2.205], [-9.227, 0.0, -2.205], [-10.765, 2.664, -2.205], [-6.152, 0.0, -2.205], [-7.69, 2.664, -2.205], [-3.076, 0.0, -2.205], [-4.614, 2.664, -2.205], [0.0, 0.0, -2.205], [-1.538, 2.664, -2.205], [-12.303, 0.0, -0.312], [-9.227, 0.0, -0.312], [-10.765, 2.664, -0.312], [-6.152, 0.0, -0.312], [-7.69, 2.664, -0.312], [-3.076, 0.0, -0.312], [-4.614, 2.664, -0.312], [0.0, 0.0, -0.312], [-1.538, 2.664, -0.312], [-13.841, -0.888, 0.312], [-10.765, -0.888, 0.312], [-12.303, 1.776, 0.312], [-7.69, -0.888, 0.312], [-9.227, 1.776, 0.312], [-4.614, 4.44, 0.312], [-6.152, 1.776, 0.312], [-1.538, 4.44, 0.312], [-3.076, 1.776, 0.312], [-13.841, -0.888, 2.199], [-10.765, -0.888, 2.199], [-12.303, 1.776, 2.199], [-7.69, -0.888, 2.199], [-9.227, 1.776, 2.199], [-4.614, 4.44, 2.199], [-6.152, 1.776, 2.199], [-1.538, 4.44, 2.199], [-3.076, 1.776, 2.199], [-1.538, 0.888, 2.83], [-12.303, -1.776, 2.83], [-13.841, 0.888, 2.83], [-9.227, -1.776, 2.83], [-10.765, 0.888, 2.83], [-6.152, 3.552, 2.83], [-7.69, 0.888, 2.83], [-3.076, 3.552, 2.83], [-4.614, 0.888, 2.83], [-1.54, 0.888, 4.719], [-12.304, -1.775, 4.72], [-13.841, 0.892, 4.721], [-9.228, -1.776, 4.722], [-10.764, 0.888, 4.724], [-6.154, 3.552, 4.722], [-7.69, 0.889, 4.722], [-3.08, 3.551, 4.724], [-4.615, 0.887, 4.721], [-13.844, -0.886, 5.341], [-10.766, -0.889, 5.349], [-12.3, 1.778, 5.351], [-7.693, -0.886, 5.348], [-9.226, 1.778, 5.353], [-4.619, 4.44, 5.353], [-6.151, 1.776, 5.348], [-1.542, 4.44, 5.35], [-3.077, 1.774, 5.349], [-13.845, -0.885, 7.217], [-1.545, 4.439, 7.238], [-3.077, 1.771, 7.234], [-7.697, -0.883, 7.233], [-6.147, 1.778, 7.233], [-10.767, -0.889, 7.235], [-12.296, 1.78, 7.239], [-4.628, 4.44, 7.243], [-9.219, 1.78, 7.244], [-13.843, 2.673, 7.854], [-12.31, -0.003, 7.857], [-1.538, 2.656, 7.866], [-3.09, -0.003, 7.874], [-7.674, 2.672, 7.868], [-6.171, 0.009, 7.872], [-9.234, 0.001, 7.871], [-4.61, 2.659, 7.874], [-10.753, 2.668, 7.885], [-0.002, 0.016, 9.733], [-12.315, -0.005, 9.741], [-1.536, 2.648, 9.755], [-7.649, 2.685, 9.759], [-9.243, 0.001, 9.768], [-3.105, -0.017, 9.779], [-6.197, 0.023, 9.778], [-4.596, 2.658, 9.769], [-10.734, 2.669, 9.801], [-12.313, 1.784, 10.365], [-1.532, 4.419, 10.367], [-4.671, -0.893, 10.372], [-9.154, 1.767, 10.382], [-3.061, 1.758, 10.425], [-13.844, -0.886, 10.433], [-10.785, -0.867, 10.429], [-7.723, -0.885, 10.466], [-6.127, 1.788, 10.472], [-5.584, -0.748, 12.612], [-12.462, 1.504, 12.674], [-8.239, 1.564, 12.637], [-1.35, 4.641, 12.683], [-2.714, 1.585, 12.797], [-8.312, -1.071, 12.821], [-11.104, -0.765, 12.812], [-13.828, -0.911, 12.834], [-5.506, 1.885, 12.836], [-10.333, 2.422, 12.891], [-3.493, 3.725, 12.913], [-6.902, 0.403, 15.037], [-12.493, -2.334, 14.965], [-1.318, 3.138, 14.968], [-9.674, 3.085, 15.151], [-4.111, 3.04, 15.178], [-6.884, 3.071, 14.913], [-12.436, 0.326, 15.191], [-1.382, 0.479, 15.194], [-4.14, 0.375, 14.96], [-9.665, 0.425, 14.95], [-13.828, 1.731, 17.17], [-11.048, -0.945, 17.185], [-5.524, -0.936, 17.139], [-2.754, 1.741, 17.221], [-8.261, 1.74, 17.118], [-2.751, 4.402, 17.191], [-13.832, -0.933, 17.211], [-8.273, -0.918, 17.121], [-5.513, 1.72, 17.139], [-11.05, 1.723, 17.157], [-1.377, 0.384, 19.297], [-12.444, 0.405, 19.26], [-6.888, 0.395, 19.248], [-4.143, 3.076, 19.299], [-9.641, 3.059, 19.235], [-1.383, 3.053, 19.306], [-12.422, -2.261, 19.255], [-6.885, 3.059, 19.274], [-4.135, 0.407, 19.263], [-9.668, 0.399, 19.23], [-13.819, 1.748, 21.358], [-11.039, -0.931, 21.331], [-5.487, -0.937, 21.449], [-2.77, 1.712, 21.401], [-8.281, 1.735, 21.333], [-2.782, 4.387, 21.462], [-13.812, -0.934, 21.353], [-8.273, -0.911, 21.335], [-5.502, 1.715, 21.385], [-11.045, 1.732, 21.338]]}}, {"contact_face": "(110)", "contact_strains_percent": [2.0, -6.3], "area_angstrom2": 65.5, "formula": "C64Pt42Si72Zr12", "electron_barrier_eV": 2.15, "hole_barrier_eV": 0.99, "interface_energy_J_per_m2": 1.44, "rough_electron_barrier_at_the_opposite_face_eV": 1.06, "k_mesh": [6, 2, 1], "largest_force_eV_per_angstrom": 0.042, "relaxation_settled": true, "thickest_mixed_layer_angstrom": 0.0, "contact_atoms": 54, "contact_atoms_over_3.6_angstrom_from_the_semiconductors": 36, "structure_from_the_learned_potential": {"lattice_angstrom": [[0.0, 5.327, 0.0], [-12.303, 0.0, 0.0], [6.095, -1.098, 35.606]], "species": ["Pt", "Pt", "Pt", "Pt", "Pt", "Pt", "Pt", "Zr", "Pt", "Pt", "Zr", "Zr", "Pt", "Pt", "Pt", "Pt", "Pt", "Pt", "Si", "Si", "Si", "Si", "Si", "Si", "Si", "Si", "C", "C", "C", "C", "C", "C", "C", "C", "Si", "Si", "Si", "Si", "Si", "Si", "Si", "Si", "C", "C", "C", "C", "C", "C", "C", "C", "Si", "Si", "Si", "Si", "Si", "Si", "Si", "Si", "C", "C", "C", "C", "C", "C", "C", "C", "Si", "Si", "Si", "Si", "Si", "Si", "Si", "Si", "C", "C", "C", "C", "C", "C", "C", "C", "Si", "Si", "Si", "Si", "Si", "Si", "Si", "Si", "C", "C", "C", "C", "C", "C", "C", "C", "Si", "Si", "Si", "Si", "Si", "Si", "Si", "Si", "C", "C", "C", "C", "C", "C", "C", "C", "Si", "Si", "Si", "Si", "Si", "Si", "Si", "Si", "C", "C", "C", "C", "C", "C", "C", "C", "Si", "Si", "Si", "Si", "Si", "Si", "Si", "Si", "C", "C", "C", "C", "C", "C", "C", "C", "Si", "Si", "Si", "Si", "Si", "Si", "Si", "Si", "Pt", "Pt", "Pt", "Pt", "Pt", "Pt", "Zr", "Zr", "Zr", "Pt", "Pt", "Pt", "Pt", "Pt", "Pt", "Pt", "Pt", "Pt", "Pt", "Pt", "Pt", "Zr", "Zr", "Zr", "Pt", "Pt", "Pt", "Pt", "Pt", "Pt", "Pt", "Pt", "Pt", "Zr", "Zr", "Zr"], "cartesian_positions_angstrom": [[-7.889, 0.164, -14.386], [-7.895, 2.84, -14.36], [-12.001, 2.788, -14.315], [-3.8, 2.766, -14.22], [-12.012, 0.121, -14.244], [-3.809, 0.08, -14.179], [-9.911, 1.505, -13.02], [-9.907, 4.227, -12.994], [-5.903, 1.475, -13.003], [-1.758, 1.402, -12.895], [-5.918, 4.16, -12.856], [-1.66, 3.988, -12.805], [-7.874, 0.313, -11.431], [-12.139, 0.163, -11.278], [-8.12, 2.913, -11.232], [-4.218, 2.618, -11.21], [-3.466, 0.01, -11.161], [-11.015, 2.799, -10.919], [-6.194, 1.88, -9.991], [-1.555, 4.589, -9.856], [-9.446, 1.438, -9.779], [-10.588, 4.681, -9.676], [-2.713, 1.781, -9.668], [-7.194, 4.363, -9.668], [-4.882, 4.315, -9.664], [-0.414, 1.9, -9.66], [-6.158, 1.761, -7.991], [-1.537, 4.466, -7.916], [-9.239, 1.762, -7.907], [-7.672, 4.427, -7.871], [-3.071, 1.771, -7.836], [-10.768, 4.459, -7.831], [-4.596, 4.404, -7.832], [-0.027, 1.784, -7.82], [-4.625, 0.882, -7.283], [-7.687, 0.887, -7.284], [-9.22, 3.54, -7.27], [-12.309, 3.568, -7.244], [-3.055, 3.551, -7.236], [-6.143, 3.513, -7.224], [-10.776, 0.907, -7.216], [-1.543, 0.886, -7.19], [-12.308, 3.562, -5.351], [-1.541, 0.882, -5.32], [-9.224, 3.548, -5.368], [-10.767, 0.899, -5.336], [-6.15, 3.534, -5.346], [-7.685, 0.888, -5.378], [-3.065, 3.554, -5.348], [-4.624, 0.888, -5.375], [-10.762, 4.442, -4.724], [-12.306, 1.783, -4.712], [-7.689, 4.436, -4.729], [-9.222, 1.777, -4.723], [-4.612, 4.438, -4.726], [-6.153, 1.766, -4.719], [-1.537, 4.438, -4.706], [-3.083, 1.774, -4.72], [-10.765, 4.44, -2.836], [-12.303, 1.776, -2.836], [-7.69, 4.44, -2.836], [-9.227, 1.776, -2.836], [-4.614, 4.44, -2.836], [-6.152, 1.776, -2.836], [-1.538, 4.44, -2.836], [-3.076, 1.776, -2.836], [-9.227, 5.327, -2.205], [-10.765, 2.664, -2.205], [-6.152, 5.327, -2.205], [-7.69, 2.664, -2.205], [-3.076, 5.327, -2.205], [-4.614, 2.664, -2.205], [0.0, 0.0, -2.205], [-1.538, 2.664, -2.205], [-9.227, 5.327, -0.312], [-10.765, 2.664, -0.312], [-6.152, 5.327, -0.312], [-7.69, 2.664, -0.312], [-3.076, 5.327, -0.312], [-4.614, 2.664, -0.312], [0.0, 0.0, -0.312], [-1.538, 2.664, -0.312], [-10.765, 4.44, 0.312], [-12.303, 1.776, 0.312], [-7.69, 4.44, 0.312], [-9.227, 1.776, 0.312], [-4.614, 4.44, 0.312], [-6.152, 1.776, 0.312], [-1.538, 4.44, 0.312], [-3.076, 1.776, 0.312], [-10.765, 4.44, 2.199], [-12.303, 1.776, 2.199], [-7.69, 4.44, 2.199], [-9.227, 1.776, 2.199], [-4.614, 4.44, 2.199], [-6.152, 1.776, 2.199], [-1.538, 4.44, 2.199], [-3.076, 1.776, 2.199], [-12.303, 3.552, 2.83], [-1.538, 0.888, 2.83], [-9.227, 3.552, 2.83], [-10.765, 0.888, 2.83], [-6.152, 3.552, 2.83], [-7.69, 0.888, 2.83], [-3.076, 3.552, 2.83], [-4.614, 0.888, 2.83], [-12.301, 3.553, 4.73], [-1.536, 0.892, 4.72], [-9.23, 3.548, 4.727], [-10.762, 0.884, 4.729], [-6.151, 3.556, 4.717], [-7.69, 0.89, 4.729], [-3.071, 3.553, 4.721], [-4.616, 0.89, 4.722], [-10.764, 4.438, 5.366], [-12.298, 1.773, 5.349], [-7.694, 4.436, 5.345], [-9.229, 1.775, 5.366], [-4.609, 4.438, 5.341], [-6.152, 1.786, 5.349], [-1.535, 4.448, 5.351], [-3.078, 1.775, 5.344], [-7.691, 4.431, 7.225], [-4.608, 4.435, 7.221], [-12.301, 1.771, 7.233], [-3.08, 1.774, 7.227], [-6.151, 1.794, 7.236], [-1.538, 4.457, 7.24], [-9.231, 1.776, 7.264], [-10.761, 4.439, 7.265], [-6.152, 5.331, 7.813], [-1.536, 2.67, 7.826], [-3.09, 5.33, 7.878], [-9.208, 5.321, 7.89], [-4.602, 2.667, 7.882], [-7.694, 2.666, 7.896], [-10.782, 2.659, 7.899], [-12.298, 5.333, 7.898], [-6.148, 0.007, 9.651], [-1.542, 2.685, 9.675], [-9.172, 5.305, 9.786], [-3.116, 5.322, 9.79], [-10.815, 2.652, 9.805], [-4.582, 2.656, 9.8], [-12.294, 5.327, 9.817], [-7.7, 2.65, 9.819], [-6.132, 1.739, 10.386], [-1.561, 4.435, 10.4], [-2.998, 1.769, 10.421], [-4.698, 4.439, 10.423], [-7.581, 4.426, 10.447], [-0.102, 1.771, 10.457], [-9.27, 1.746, 10.447], [-10.72, 4.441, 10.452], [-5.963, 4.284, 12.509], [-1.766, 1.778, 12.519], [-9.938, 1.733, 12.683], [-10.08, 4.335, 12.691], [-5.954, 1.693, 12.685], [-1.771, 4.358, 12.695], [-3.853, 0.369, 13.816], [-12.054, 0.339, 13.886], [-7.981, 0.394, 13.897], [-3.866, 3.031, 14.044], [-7.962, 3.072, 14.118], [-12.052, 2.983, 14.132], [-5.897, 4.371, 15.477], [-1.826, 1.69, 15.48], [-5.912, 1.687, 15.51], [-1.81, 4.37, 15.515], [-10.01, 4.368, 15.553], [-10.001, 1.688, 15.555], [-7.953, 0.363, 16.96], [-12.056, 0.367, 16.94], [-3.867, 0.367, 16.911], [-7.947, 3.029, 16.911], [-12.066, 3.029, 16.914], [-3.866, 3.032, 16.87], [-5.923, 4.364, 18.411], [-9.997, 4.355, 18.439], [-1.807, 4.364, 18.38], [-5.922, 1.701, 18.398], [-9.991, 1.697, 18.439], [-1.804, 1.7, 18.378], [-7.965, 3.025, 19.91], [-12.034, 3.028, 19.867], [-3.871, 3.035, 19.803], [-7.976, 0.362, 19.869], [-12.023, 0.365, 19.81], [-3.871, 0.369, 19.786]]}, "structure_relaxed_in_r2scan": {"lattice_angstrom": [[0.0, 5.327, 0.0], [-12.303, 0.0, 0.0], [6.057, -1.092, 35.571]], "species": ["Pt", "Pt", "Pt", "Pt", "Pt", "Pt", "Pt", "Zr", "Pt", "Pt", "Zr", "Zr", "Pt", "Pt", "Pt", "Pt", "Pt", "Pt", "Si", "Si", "Si", "Si", "Si", "Si", "Si", "Si", "C", "C", "C", "C", "C", "C", "C", "C", "Si", "Si", "Si", "Si", "Si", "Si", "Si", "Si", "C", "C", "C", "C", "C", "C", "C", "C", "Si", "Si", "Si", "Si", "Si", "Si", "Si", "Si", "C", "C", "C", "C", "C", "C", "C", "C", "Si", "Si", "Si", "Si", "Si", "Si", "Si", "Si", "C", "C", "C", "C", "C", "C", "C", "C", "Si", "Si", "Si", "Si", "Si", "Si", "Si", "Si", "C", "C", "C", "C", "C", "C", "C", "C", "Si", "Si", "Si", "Si", "Si", "Si", "Si", "Si", "C", "C", "C", "C", "C", "C", "C", "C", "Si", "Si", "Si", "Si", "Si", "Si", "Si", "Si", "C", "C", "C", "C", "C", "C", "C", "C", "Si", "Si", "Si", "Si", "Si", "Si", "Si", "Si", "C", "C", "C", "C", "C", "C", "C", "C", "Si", "Si", "Si", "Si", "Si", "Si", "Si", "Si", "Pt", "Pt", "Pt", "Pt", "Pt", "Pt", "Zr", "Zr", "Zr", "Pt", "Pt", "Pt", "Pt", "Pt", "Pt", "Pt", "Pt", "Pt", "Pt", "Pt", "Pt", "Zr", "Zr", "Zr", "Pt", "Pt", "Pt", "Pt", "Pt", "Pt", "Pt", "Pt", "Pt", "Zr", "Zr", "Zr"], "cartesian_positions_angstrom": [[-7.855, 0.156, -14.372], [-7.862, 2.818, -14.328], [-11.988, 2.788, -14.256], [-3.781, 2.767, -14.23], [-11.995, 0.117, -14.239], [-3.77, 0.084, -14.207], [-9.888, 1.507, -13.015], [-9.873, 4.235, -12.995], [-5.83, 1.449, -12.982], [-1.734, 1.403, -12.89], [-5.916, 4.144, -12.883], [-1.701, 4.002, -12.812], [-7.799, 0.397, -11.36], [-12.122, 0.12, -11.326], [-8.168, 2.974, -11.242], [-4.171, 2.7, -11.213], [-3.517, 0.089, -11.193], [-11.067, 2.766, -10.942], [-6.194, 1.959, -9.998], [-1.59, 4.868, -9.814], [-9.463, 1.418, -9.801], [-10.61, 4.654, -9.691], [-2.696, 1.809, -9.655], [-7.205, 4.348, -9.65], [-4.887, 4.34, -9.664], [-0.4, 1.825, -9.642], [-6.155, 1.769, -7.994], [-1.541, 4.463, -7.922], [-9.246, 1.751, -7.92], [-7.67, 4.422, -7.855], [-3.068, 1.777, -7.824], [-10.775, 4.442, -7.847], [-4.596, 4.414, -7.831], [-0.025, 1.764, -7.807], [-4.624, 0.89, -7.282], [-7.688, 0.887, -7.29], [-9.224, 3.53, -7.277], [-12.313, 3.555, -7.251], [-3.059, 3.556, -7.235], [-6.138, 3.52, -7.215], [-10.772, 0.892, -7.214], [-1.548, 0.884, -7.172], [-12.312, 3.557, -5.354], [-1.544, 0.879, -5.31], [-9.228, 3.545, -5.371], [-10.767, 0.892, -5.335], [-6.149, 3.534, -5.339], [-7.687, 0.889, -5.378], [-3.065, 3.554, -5.346], [-4.625, 0.889, -5.372], [-10.765, 4.437, -4.725], [-12.306, 1.78, -4.713], [-7.692, 4.436, -4.732], [-9.223, 1.776, -4.725], [-4.611, 4.44, -4.725], [-6.154, 1.765, -4.719], [-1.538, 4.435, -4.704], [-3.085, 1.776, -4.718], [-10.765, 4.44, -2.836], [-12.303, 1.776, -2.836], [-7.69, 4.44, -2.836], [-9.227, 1.776, -2.836], [-4.614, 4.44, -2.836], [-6.152, 1.776, -2.836], [-1.538, 4.44, -2.836], [-3.076, 1.776, -2.836], [-9.227, 5.327, -2.205], [-10.765, 2.664, -2.205], [-6.152, 5.327, -2.205], [-7.69, 2.664, -2.205], [-3.076, 5.327, -2.205], [-4.614, 2.664, -2.205], [0.0, 0.0, -2.205], [-1.538, 2.664, -2.205], [-9.227, 5.327, -0.312], [-10.765, 2.664, -0.312], [-6.152, 5.327, -0.312], [-7.69, 2.664, -0.312], [-3.076, 5.327, -0.312], [-4.614, 2.664, -0.312], [0.0, 0.0, -0.312], [-1.538, 2.664, -0.312], [-10.765, 4.44, 0.312], [-12.303, 1.776, 0.312], [-7.69, 4.44, 0.312], [-9.227, 1.776, 0.312], [-4.614, 4.44, 0.312], [-6.152, 1.776, 0.312], [-1.538, 4.44, 0.312], [-3.076, 1.776, 0.312], [-10.765, 4.44, 2.199], [-12.303, 1.776, 2.199], [-7.69, 4.44, 2.199], [-9.227, 1.776, 2.199], [-4.614, 4.44, 2.199], [-6.152, 1.776, 2.199], [-1.538, 4.44, 2.199], [-3.076, 1.776, 2.199], [-12.303, 3.552, 2.83], [-1.538, 0.888, 2.83], [-9.227, 3.552, 2.83], [-10.765, 0.888, 2.83], [-6.152, 3.552, 2.83], [-7.69, 0.888, 2.83], [-3.076, 3.552, 2.83], [-4.614, 0.888, 2.83], [-12.3, 3.555, 4.727], [-1.536, 0.892, 4.717], [-9.23, 3.55, 4.721], [-10.762, 0.887, 4.724], [-6.15, 3.556, 4.712], [-7.69, 0.891, 4.724], [-3.07, 3.554, 4.718], [-4.614, 0.89, 4.719], [-10.762, 4.441, 5.364], [-12.299, 1.775, 5.35], [-7.691, 4.436, 5.342], [-9.227, 1.778, 5.362], [-4.609, 4.438, 5.341], [-6.151, 1.787, 5.347], [-1.535, 4.449, 5.354], [-3.076, 1.776, 5.347], [-7.686, 4.432, 7.217], [-4.608, 4.436, 7.217], [-12.299, 1.774, 7.231], [-3.074, 1.776, 7.229], [-6.148, 1.794, 7.229], [-1.536, 4.457, 7.242], [-9.23, 1.778, 7.257], [-10.757, 4.443, 7.258], [-6.15, 5.333, 7.811], [-1.532, 2.673, 7.837], [-3.091, 5.33, 7.88], [-9.2, 5.323, 7.883], [-4.599, 2.668, 7.879], [-7.69, 2.667, 7.891], [-10.779, 2.664, 7.892], [-12.294, 5.335, 7.899], [-6.145, 0.015, 9.651], [-1.535, 2.69, 9.696], [-9.166, 5.311, 9.781], [-3.112, 5.323, 9.789], [-10.805, 2.659, 9.796], [-4.582, 2.658, 9.796], [-12.291, 5.327, 9.816], [-7.691, 2.652, 9.813], [-6.129, 1.742, 10.387], [-1.558, 4.442, 10.407], [-3.006, 1.767, 10.416], [-4.695, 4.443, 10.412], [-7.58, 4.433, 10.434], [-0.077, 1.771, 10.452], [-9.261, 1.752, 10.431], [-10.715, 4.444, 10.437], [-5.963, 4.262, 12.51], [-1.794, 1.761, 12.526], [-9.936, 1.721, 12.67], [-10.105, 4.33, 12.692], [-5.952, 1.668, 12.699], [-1.775, 4.345, 12.713], [-3.852, 0.351, 13.798], [-12.073, 0.331, 13.876], [-7.986, 0.371, 13.842], [-3.878, 3.018, 14.06], [-7.968, 3.057, 14.104], [-12.068, 2.966, 14.131], [-5.911, 4.363, 15.467], [-1.841, 1.681, 15.487], [-5.926, 1.671, 15.509], [-1.821, 4.366, 15.525], [-10.017, 4.36, 15.54], [-10.0, 1.675, 15.535], [-7.962, 0.352, 16.951], [-12.065, 0.357, 16.929], [-3.883, 0.358, 16.914], [-7.956, 3.021, 16.872], [-12.07, 3.017, 16.874], [-3.882, 3.023, 16.843], [-5.936, 4.358, 18.412], [-10.004, 4.347, 18.423], [-1.816, 4.349, 18.371], [-5.935, 1.698, 18.396], [-10.003, 1.691, 18.412], [-1.818, 1.686, 18.374], [-7.976, 3.018, 19.916], [-12.05, 3.021, 19.862], [-3.881, 3.021, 19.809], [-7.981, 0.359, 19.82], [-12.04, 0.36, 19.763], [-3.887, 0.36, 19.757]]}}], "notes_on_the_results": {"notes": ["the search could add or remove atoms at the chemical potentials given, as if from a reservoir, and the interface energy includes what that gained; had the two crystals been their only source, with pure elements left over, the same cells would give 2.16 J/m², or less if those elements reacted in turn"]}, "run_times": ["structure search with the learned potential PET-MAD, 3 runs (74 to 240 atoms): 282 to 733 s each on 16 vCPUs (Intel Xeon).", "r²SCAN relaxation in our DFT code, 2 runs (190 to 240 atoms): 342 to 1,254 s each on 16 vCPUs (AMD EPYC).", "r²SCAN single point in our DFT code (240 atoms): 1,162 s on 16 vCPUs (AMD EPYC).", "r²SCAN single point in our DFT code (190 atoms): 178 s on 16 vCPUs (AMD EPYC)."]}